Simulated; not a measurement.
{"formula": "SrZrGeO5", "space_group": "C2/c", "property": "relaxed structure and formation energy", "method": {"name": "r²SCAN", "program": "dft", "known_error": "On oxides and halides in our tests, it missed measured formation enthalpies by 0.07 eV per atom and volumes by 1% on average. Its competing phases and elements may have used any of our builds. Put on one zero, their energies agreed within 0.13 meV per atom in nine of ten, but about one magnetic run in fifty ended in another state."}, "notes": ["A learned potential took the relaxation's first steps, and DFT finished it. No distortion of lower symmetry was looked for, except any that an order of spins or orbitals brings, so the crystal may be unstable against one.", "The hull is built from a list of measured and predicted phases of these elements, in the same method. Most of those were relaxed by a learned potential and then loosely by DFT, which in a few left the potential's cell as it was.", "In our tests the cohesive energies of 22 transition metals missed by 0.4 eV per atom on average, and a compound carries its elements' errors in proportion.", "A label such as O1 counts that element's sites, in the structure's order.", "Our list of phases has no other structure of this formula, so none was compared.", "The gap in r²SCAN is typically 20 to 30% too narrow, by our tests."], "values": {"formation_energy_eV_per_atom": -2.986, "energy_above_hull_meV_per_atom": 0, "cohesive_energy_eV_per_atom": 6.18, "band_gap_eV": 4.35, "gap_is_direct": true, "least_direct_gap_eV": 4.35, "density_g_per_cm3": 4.87, "volume_Å3_per_atom": 14.13, "magnetic_order": "none", "dimensions_of_bonding": 3, "is_polar": false, "nearest_neighbours_Å": {"Ge–O": 1.76, "Zr–O": 2.01, "Sr–O": 2.39}, "neighbours": {"Sr": "9 O (7 at 2.39 to 2.79 and 2 at 3.41 Å) and 1 Ge at 3.29 Å [2 more O at 3.83 Å]", "Zr": "6 O (2 at 2.01, 2 at 2.13 and 2 at 2.16 Å) [ZrO₆ octahedron, angles 86 to 94°]", "Ge": "4 O at 1.76 Å [GeO₄ tetrahedron, angles 103 to 114°]", "O1": "2 Zr at 2.01 Å (139° apart) and 1 Sr at 2.39 Å", "O2": "1 Ge at 1.76 Å, 1 Zr at 2.16 Å (Ge–O–Zr 128°) and 2 Sr at 2.59 and 2.79 Å", "O3": "1 Ge at 1.76 Å, 1 Zr at 2.13 Å (Ge–O–Zr 141°) and 2 Sr at 2.59 and 3.41 Å"}, "shortest_distances_of_other_pairs_Å": {"Zr–Ge": 3.52, "Sr–Zr": 3.61, "Zr–Zr": 3.76}, "lowest_mixture_of_other_formulas": [{"formula": "SrGeO3", "space_group": "P-1", "share_of_atoms": 0.625, "formation_energy_eV_per_atom": -2.521, "structure_is_from": "the Materials Project"}, {"formula": "ZrO2", "space_group": "P2_1/c", "share_of_atoms": 0.375, "formation_energy_eV_per_atom": -3.742, "structure_is_from": "the Materials Project"}], "energy_above_that_mixture_meV_per_atom": -6}, "structure": {"cell": {"a": 6.985, "b": 9.364, "c": 7.526, "beta": 113.27}, "sites": [["Sr", "4e", 0, 0.3311, 0.25], ["Zr", "4a", 0, 0, 0], ["Ge", "4e", 0, 0.6822, 0.25], ["O", "4e", 0, 0.0754, 0.25], ["O", "8f", 0.1017, 0.2104, 0.6155], ["O", "8f", 0.184, 0.4344, 0.9128]], "relaxed_in": "r²SCAN", "before_relaxation": {"source": "a calculated one from the Alexandria database", "space_group": "C2/c", "cell": {"a": 7.09, "b": 9.455, "c": 7.636, "beta": 113.59}, "sites": [["Sr", "4e", 0, 0.3303, 0.25], ["Zr", "4a", 0, 0, 0], ["Ge", "4e", 0, 0.6815, 0.25], ["O", "4e", 0, 0.0749, 0.25], ["O", "8f", 0.1005, 0.2112, 0.6149], ["O", "8f", 0.1842, 0.436, 0.9112]]}}, "notes_on_the_results": {"notes": ["Through its 9 O, Sr shares edges with 4 Sr, 4 Zr and 3 Ge, and corners with 2 Zr and 2 Ge. Through its 6 O, Zr shares edges with 4 Sr, and corners with 2 Sr, 2 Zr (Zr–O–Zr 139°) and 4 Ge. Through its 4 O, Ge shares edges with 3 Sr, and corners with 2 Sr and 4 Zr.", "The formation energy is relative to fcc Sr (ferromagnetic in r²SCAN, unlike the real metal; the moments lower that metal by about 8 meV per Sr atom), ω-Zr (lower in r²SCAN than its usual form), diamond Ge and O₂ molecules.", "The relaxed crystal is itself among the listed phases, one from Alexandria.", "No moments survive from a start with parallel spins.", "The band gap is direct, at Γ."]}, "run_times": {"relaxation_and_ground_state": ["The learned potential PET-MAD, first guess at the structure, which DFT may not use (16 atoms): 12 s on 4 vCPUs (AMD EPYC).", "r²SCAN single point (16 atoms, 45 k-points, spin-polarised): 15 s on 4 vCPUs (AMD EPYC).", "r²SCAN single point (16 atoms, 180 k-points): 8 s on 16 vCPUs (AMD EPYC).", "r²SCAN relaxation (16 atoms, 45 k-points, 5 steps): 10 s on 16 vCPUs (AMD EPYC).", "r²SCAN single point with band energies (16 atoms, 45 k-points, bands at 118 k-points): 11 s on 16 vCPUs (AMD EPYC).", "r²SCAN single point with band energies (16 atoms, 45 k-points, bands at 5 k-points): 10 s on 4 vCPUs (AMD EPYC).", "Together these used 10 vCPU-minutes."]}}